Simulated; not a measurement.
{"formula": "NaNpI4", "space_group": "C2/m", "property": "effective masses", "method": {"name": "r²SCAN+rVV10 without spin–orbit coupling or phonons, as the bare bands' conductivity masses, averaged over each edge's carriers at 300 K", "program": "The DFT code and BoltzTraP2 26.3.1", "known_error": "We have no test on magnets or on bands as narrow as its electrons', whose masses depend strongly on the functional, and whose real carriers often hop as small polarons."}, "notes": ["The layers lie in the bc plane.", "A carrier's mass is the harmonic mean over directions.", "The distance to the next band is the least at one k-point, among the states within 0.1 eV of the edge.", "A density-of-states mass is that of one band with both spins which would hold as many carriers.", "The moments are held in their order, which a real crystal may have lost at 300 K. Another order, even of nearly the same energy, can halve or double a heavy mass.", "Values are capped at 50 mₑ. A heavier mass is only rough, and the interpolation's noise can make it far too light.", "In reality an actinide's 5f bands are much changed by spin–orbit coupling and by correlation, which are left out, so the figures for any edge that is made of them are only a rough guide.", "Coordinates of k are in the reciprocal axes of the conventional cell.", "The remaining notes are on the crystal's structure and ground state.", "A partly filled 5f shell has several states in r²SCAN, and a calculation can end in one that is up to 0.1 eV per atom above the lowest, with another gap and another ranking of the magnetic orders.", "The ground state's moments on neptunium are the spins alone, without the orbital moments that spin–orbit coupling brings. The real moments on neptunium, and their order, may be quite different, or they may vanish.", "r²SCAN puts the filled 5f levels of neptunium too high and the empty ones too low, so the real gap may be much wider than r²SCAN's, as it was by 1.5 to 2 eV in our tests of three dioxides.", "With spin–orbit coupling a gap in r²SCAN+rVV10 is usually too narrow, so it needn't be nearer the real one than the gap without.", "r²SCAN+rVV10 can choose the wrong magnetic order, or give one to a crystal that really has none."], "caution": "Some of these results are doubtful; see the notes after them.", "values": {"electron_mass_mₑ": 12, "electron_masses_by_direction_mₑ": {"along b": 4.8, "at 10° from [10−1]": 31, "at 29° from the normal to the ab plane": "over 50"}, "electron_mass_within_layers_mₑ": 8.5, "electron_density_of_states_mass_mₑ": 9.3, "effective_density_of_conduction_states_at_300_K_per_cm3": 7.1e+20, "conduction_bottom_at": "near k = (0, 0.44, 0)", "distance_to_the_next_conduction_band_of_its_spin_eV": 0.01, "distance_to_the_conduction_bottom_of_the_other_spin_eV": 0.71, "hole_mass_mₑ": 2.3, "hole_masses_by_direction_mₑ": {"along b": 1.3, "at 13° from the normal to the ab plane": 2.3, "at 13° from a": 7.4}, "hole_mass_within_layers_mₑ": 1.9, "hole_density_of_states_mass_mₑ": 3.0, "effective_density_of_valence_states_at_300_K_per_cm3": 1.3e+20, "valence_top_at": "Γ", "distance_to_the_next_valence_band_of_its_spin_eV": 0.0, "distance_to_the_valence_top_of_the_other_spin_eV": 0.96}, "structure": {"cell": {"a": 15.88, "b": 4.537, "c": 7.765, "beta": 118.83}, "sites": [["Na", "2a", 0, 0, 0], ["Np", "2d", 0, 0.5, 0.5], ["I", "4i", 0.1312, 0, 0.4734], ["I", "4i", 0.3752, 0, 0.0507]], "relaxed_in": "r²SCAN+rVV10", "starting_structure": "a calculated one from the Alexandria database"}, "ground_state": {"method": "r²SCAN+rVV10", "program": "dft", "energy_above_hull_meV_per_atom": 43, "magnetic_order": "ferromagnetic", "kind_of_order_is_decided_in_this_method": false}, "notes_on_the_results": {"notes": ["Electrons, whose edge lies at a point near k = (0, 0.44, 0): 4.77 mₑ along b, 30.9 at 10° from [10−1] and 87 at 29° from the normal to the ab plane, with a harmonic mean of 11.8. Within the layers the mass runs from 4.77 mₑ along b to 37.9 along c, with a harmonic mean of 8.47. Their density-of-states mass, that of one band with both spins which would hold as many carriers as all their valleys do, is 9.28 mₑ. At the edge's own wavevector, the next band of its spin lies 0.09 eV higher. Among the states within 0.1 eV of the edge, that vertical distance falls to about 0.01 eV. The other spin's edge lies about 0.71 eV higher.", "HSE06 puts the conduction bottom at zone-boundary point k = (1, 0, 0), so the electrons' masses may differ from these.", "The remaining notes are on the crystal's structure and ground state.", "The magnetic order is undecided, since the lowest states are too close to rank with confidence."]}, "run_times": {"this_property": ["r²SCAN+rVV10 single point with band energies, 7 runs (6 atoms, 240 k-points, spin-polarised): from 95 s (bands at 27 k-points) to 4.3 min (bands at 320 k-points) on 16 vCPUs (Intel Xeon), summing to 19 min.", "BoltzTraP2, band interpolation and Boltzmann transport (6 atoms, 8 bands, 609 irreducible k-points): 43 s on 4 vCPUs (AMD EPYC).", "Together these used 5.2 vCPU-hours."]}}